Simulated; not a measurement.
{"material": "amorphous Nb₀.₈Si₀.₂O₂.₄ on GaP", "family": "amorphous insulators on silicon, germanium and other cubic channels", "design": {"channel": "GaP", "host": "Nb", "guest": "Si", "share": 0.2, "nitrogen": 0}, "what": "one cell of amorphous Nb₀.₈Si₀.₂O₂.₄", "formula": "Nb24O72Si6", "method": "Quenched from the melt with the learned potential PET-MAD, which also gave the vibrations, and relaxed with its cell in r²SCAN (our DFT code). The gap with vibrations is from one snapshot, so its difference from the gap at rest is noisy. A gap is at Γ. It passes over one filled level for every 20 anions, and up to as many empty ones that are spread over fewer than ten atoms. The number of empty levels that are passed over is 0 in r²SCAN, 0 in HSE06, and in dielectric-dependent PBE0 0 at rest and 1 in the snapshot. So those four gaps may not all end on the same level. With no empty level passed over in each, and the same filled ones, the gaps would be 3.60, 4.63, 5.63 and 5.13 eV. Our DFT code is version 0.2.0, and VASP is version 6.6.1, in our patched build r10. PET-MAD gives forces in two ways, as the gradient of its energy and by a quicker direct prediction, which needn't agree with it. This cell was quenched with the gradient, and the glasses in the method's own check against measurements with the direct forces. The optical permittivity is from r²SCAN in VASP.", "check_against_measurements": {"summary": "This method failed its check, against internal photoemission from one group on 12 channels and photoemission from seven groups on silicon. Between channels, a change in the insulator's conduction edge over the channel's valence edge was 0.68 eV off (root mean square), where 0.5 was allowed and predicting no change gives 0.70. A change of insulator was 0.69 eV off for electrons, against 0.64, and 0.87 for holes, against 0.92. Without silica, both were about twice as far off as predicting no change. Against internal photoemission, the conduction edges of insulators other than silica lay 0.5 eV too low on silicon, on average, and 0.5 eV too high on germanium. Barriers for holes were 0.7 eV too high on average, and Al₂O₃'s and HfO₂'s on silicon 0.9 to 2.3 eV too high. Nine of the alloy channels weren't compared, SiGe among them. The channel's gap, which the barrier for electrons subtracts, is unchecked, as are the density, the permittivity and the bonds.", "properties": {}}, "caveats": ["By our own rule, a cell is partly crystallised if its cations' strongest Bragg peak is over half a perfect crystal's. Glassy ones have 0.15 to 0.4 of it, and some lie between.", "The hybrid's gaps of these glasses can miss those of real films by about 2 eV either way. Silica's is 9.9 eV against a measured 8.9 (Afanas'ev and Stesmans, 2000)."], "quench_ps": 14.1, "partly_crystallised": false, "density_g_cm3": 3.579, "optical_permittivity_zz": 3.641, "gap_ev": {"r2scan": 3.599, "hse06": 4.633, "dielectric_dependent_pbe0": 5.626, "dielectric_dependent_pbe0_with_vibrations": 5.445}, "cations": {"Nb": {"anions_around": 5.292, "median_bond_angstrom": 1.929}, "Si": {"anions_around": 4.0, "median_bond_angstrom": 1.62}}, "largest_force_left_ev_angstrom": 0.045, "structure_from_learned_potential": {"lattice_angstrom": [[11.857, 0.0, 0.0], [0.0, 11.857, 0.0], [0.0, 0.0, 11.857]], "sites_fractional": [["Nb", 0.8144, 0.5172, 0.3153], ["O", 0.2103, 0.1894, 0.3668], ["Nb", 0.6085, 0.4166, 0.6334], ["O", 0.0438, 0.4595, 0.5598], ["Si", 0.5396, 0.2455, 0.0151], ["O", 0.9475, 0.5582, 0.3846], ["O", 0.4687, 0.6849, 0.0773], ["Nb", 0.018, 0.9065, 0.317], ["O", 0.3247, 0.9998, 0.3964], ["O", 0.2698, 0.5815, 0.1398], ["O", 0.9281, 0.0744, 0.7418], ["Nb", 0.7698, 0.2557, 0.1816], ["O", 0.4102, 0.7942, 0.6649], ["O", 0.2923, 0.9962, 0.882], ["O", 0.3769, 0.7714, 0.2731], ["Nb", 0.7934, 0.7956, 0.4841], ["Si", 0.2397, 0.0291, 0.004], ["Nb", 0.6317, 0.0149, 0.1665], ["Nb", 0.3276, 0.9191, 0.7421], ["Nb", 0.8144, 0.749, 0.1782], ["O", 0.8117, 0.2336, 0.8361], ["O", 0.0155, 0.5412, 0.0792], ["O", 0.4521, 0.3727, 0.7509], ["O", 0.5599, 0.3779, 0.0017], ["O", 0.5203, 0.511, 0.2103], ["O", 0.2535, 0.327, 0.1718], ["O", 0.9964, 0.2872, 0.7263], ["O", 0.3035, 0.3664, 0.9493], ["O", 0.4305, 0.2767, 0.339], ["Nb", 0.0403, 0.6362, 0.5004], ["O", 0.7733, 0.7115, 0.3425], ["O", 0.5023, 0.9858, 0.2396], ["Si", 0.94, 0.194, 0.8077], ["Nb", 0.2059, 0.0766, 0.4863], ["O", 0.7409, 0.4297, 0.5788], ["O", 0.8438, 0.365, 0.2791], ["O", 0.4827, 0.9693, 0.7702], ["Nb", 0.3305, 0.9209, 0.2582], ["Nb", 0.9743, 0.0629, 0.0387], ["O", 0.7345, 0.8399, 0.8291], ["Nb", 0.6651, 0.1979, 0.7831], ["O", 0.6346, 0.7854, 0.5344], ["O", 0.8459, 0.5102, 0.9035], ["Nb", 0.5149, 0.7011, 0.5939], ["O", 0.0714, 0.6628, 0.8705], ["O", 0.0822, 0.9986, 0.448], ["O", 0.626, 0.5925, 0.9518], ["O", 0.8591, 0.73, 0.0243], ["O", 0.6322, 0.3126, 0.2728], ["Nb", 0.9532, 0.6098, 0.9692], ["O", 0.443, 0.6436, 0.4692], ["O", 0.7636, 0.3621, 0.0618], ["O", 0.8724, 0.9857, 0.9624], ["O", 0.0068, 0.1755, 0.9244], ["O", 0.342, 0.5469, 0.6595], ["Si", 0.2966, 0.2754, 0.0512], ["O", 0.4091, 0.5807, 0.8861], ["O", 0.2768, 0.0047, 0.6246], ["O", 0.728, 0.1029, 0.2528], ["Nb", 0.3452, 0.4508, 0.8142], ["Nb", 0.5981, 0.9149, 0.8649], ["O", 0.1121, 0.9809, 0.0128], ["O", 0.894, 0.1833, 0.1214], ["O", 0.6193, 0.2422, 0.6437], ["O", 0.9569, 0.7854, 0.2198], ["O", 0.3585, 0.4849, 0.3355], ["O", 0.2233, 0.165, 0.0185], ["O", 0.6353, 0.177, 0.0872], ["Nb", 0.6985, 0.4516, 0.9425], ["O", 0.6729, 0.5066, 0.3828], ["Nb", 0.1116, 0.345, 0.6322], ["Nb", 0.5421, 0.4184, 0.3348], ["O", 0.2508, 0.378, 0.4923], ["Nb", 0.3264, 0.524, 0.5074], ["O", 0.3159, 0.9789, 0.1069], ["Nb", 0.2887, 0.3227, 0.3298], ["O", 0.6989, 0.0412, 0.7834], ["O", 0.1766, 0.891, 0.267], ["O", 0.0537, 0.7646, 0.4207], ["Si", 0.5038, 0.6562, 0.9498], ["O", 0.4211, 0.2219, 0.0747], ["O", 0.8741, 0.9052, 0.3995], ["Si", 0.0852, 0.7507, 0.7668], ["O", 0.0764, 0.6817, 0.6506], ["O", 0.5787, 0.5816, 0.6716], ["O", 0.1999, 0.6037, 0.4691], ["O", 0.5926, 0.9756, 0.0064], ["O", 0.1527, 0.1947, 0.5799], ["O", 0.2045, 0.8177, 0.7694], ["O", 0.5028, 0.424, 0.5056], ["Nb", 0.852, 0.933, 0.7619], ["O", 0.7903, 0.5839, 0.1734], ["O", 0.9863, 0.0072, 0.2042], ["Nb", 0.3913, 0.6203, 0.2051], ["O", 0.6659, 0.3866, 0.8027], ["O", 0.52, 0.7756, 0.8843], ["O", 0.2025, 0.4036, 0.7435], ["O", 0.9801, 0.84, 0.7773], ["O", 0.8766, 0.6888, 0.5503], ["O", 0.5462, 0.1923, 0.8873], ["O", 0.7153, 0.8739, 0.1716], ["O", 0.8145, 0.9048, 0.6175]]}, "structure_after_r2scan": {"lattice_angstrom": [[12.186, -0.059, 0.241], [-0.059, 11.679, 0.205], [0.241, 0.205, 11.581]], "sites_fractional": [["Nb", 0.8001, 0.5004, 0.3513], ["O", 0.1998, 0.1969, 0.3686], ["Nb", 0.6091, 0.4189, 0.6081], ["O", 0.055, 0.4706, 0.5722], ["Si", 0.5437, 0.2342, 0.008], ["O", 0.9325, 0.5432, 0.4097], ["O", 0.4788, 0.6922, 0.0548], ["Nb", 0.0177, 0.9073, 0.3281], ["O", 0.3144, 0.0007, 0.3929], ["O", 0.2694, 0.5893, 0.1077], ["O", 0.9305, 0.082, 0.7541], ["Nb", 0.7566, 0.251, 0.1882], ["O", 0.4054, 0.7984, 0.664], ["O", 0.2909, 0.0066, 0.8801], ["O", 0.3663, 0.7614, 0.2617], ["Nb", 0.7962, 0.7965, 0.5033], ["Si", 0.2353, 0.035, 0.0049], ["Nb", 0.6249, 0.9995, 0.1685], ["Nb", 0.3308, 0.9251, 0.7438], ["Nb", 0.8148, 0.7412, 0.1909], ["O", 0.8085, 0.2377, 0.8447], ["O", 0.0127, 0.5152, 0.0849], ["O", 0.4635, 0.3697, 0.7306], ["O", 0.5736, 0.3666, 0.986], ["O", 0.4885, 0.488, 0.1695], ["O", 0.262, 0.3355, 0.1682], ["O", 0.9972, 0.2989, 0.7349], ["O", 0.3223, 0.3677, 0.9427], ["O", 0.4126, 0.28, 0.3442], ["Nb", 0.025, 0.633, 0.5172], ["O", 0.7771, 0.7124, 0.3648], ["O", 0.4943, 0.9707, 0.2407], ["Si", 0.9371, 0.2025, 0.8186], ["Nb", 0.2035, 0.0765, 0.4887], ["O", 0.7311, 0.4549, 0.5191], ["O", 0.8196, 0.3496, 0.3022], ["O", 0.4827, 0.9706, 0.7692], ["Nb", 0.323, 0.9142, 0.2566], ["Nb", 0.9735, 0.0671, 0.0511], ["O", 0.7446, 0.8477, 0.8573], ["Nb", 0.6731, 0.2034, 0.7725], ["O", 0.6381, 0.7946, 0.551], ["O", 0.8562, 0.5002, 0.8982], ["Nb", 0.5131, 0.7064, 0.5986], ["O", 0.0788, 0.6562, 0.8799], ["O", 0.0845, 0.9909, 0.4629], ["O", 0.6408, 0.5867, 0.9418], ["O", 0.8664, 0.712, 0.0356], ["O", 0.6128, 0.3043, 0.2632], ["Nb", 0.9579, 0.5943, 0.9757], ["O", 0.4468, 0.6583, 0.4695], ["O", 0.761, 0.363, 0.0668], ["O", 0.8773, 0.9855, 0.9768], ["O", 0.0018, 0.1883, 0.9367], ["O", 0.3424, 0.5547, 0.656], ["Si", 0.3069, 0.2773, 0.0501], ["O", 0.4332, 0.5724, 0.8714], ["O", 0.2827, 0.0151, 0.6249], ["O", 0.7073, 0.0917, 0.2594], ["Nb", 0.3608, 0.4497, 0.7997], ["Nb", 0.6027, 0.9186, 0.8577], ["O", 0.1101, 0.9891, 0.016], ["O", 0.8802, 0.1771, 0.1334], ["O", 0.6388, 0.2474, 0.625], ["O", 0.9467, 0.8042, 0.2197], ["O", 0.3543, 0.5018, 0.3308], ["O", 0.2264, 0.1723, 0.0215], ["O", 0.6356, 0.1639, 0.0792], ["Nb", 0.7087, 0.4444, 0.9286], ["O", 0.6383, 0.525, 0.3381], ["Nb", 0.1208, 0.3456, 0.6397], ["Nb", 0.5286, 0.4216, 0.311], ["O", 0.2475, 0.3919, 0.4945], ["Nb", 0.318, 0.5467, 0.4978], ["O", 0.3103, 0.9782, 0.1051], ["Nb", 0.2793, 0.3321, 0.3318], ["O", 0.7023, 0.0432, 0.7754], ["O", 0.173, 0.8852, 0.2749], ["O", 0.0377, 0.7534, 0.4143], ["Si", 0.5231, 0.6521, 0.93], ["O", 0.4253, 0.2167, 0.0716], ["O", 0.8748, 0.9105, 0.4139], ["Si", 0.0908, 0.7552, 0.7784], ["O", 0.0735, 0.6973, 0.656], ["O", 0.5776, 0.5747, 0.6617], ["O", 0.1959, 0.6238, 0.4744], ["O", 0.5803, 0.9623, 0.0048], ["O", 0.1504, 0.1961, 0.5873], ["O", 0.2086, 0.8208, 0.7769], ["O", 0.5046, 0.4229, 0.4949], ["Nb", 0.8633, 0.933, 0.7834], ["O", 0.8068, 0.5746, 0.2034], ["O", 0.0006, 0.0226, 0.2196], ["Nb", 0.386, 0.619, 0.1765], ["O", 0.6771, 0.39, 0.7796], ["O", 0.5438, 0.7649, 0.8455], ["O", 0.2175, 0.3898, 0.7452], ["O", 0.9903, 0.8449, 0.8005], ["O", 0.8733, 0.682, 0.5737], ["O", 0.5506, 0.1867, 0.8747], ["O", 0.707, 0.8585, 0.1753], ["O", 0.8292, 0.898, 0.6382]]}, "run_times": ["r²SCAN and HSE06 on the channel's crystal in our DFT code (8 atoms): 15 s on 16 vCPUs (AMD EPYC).", "melt and quench of the insulator on the channel with PET-MAD, 10 runs (219 atoms): 562 to 2,182 s each on 16 vCPUs (AMD EPYC, Intel Xeon).", "r²SCAN relaxation of the stack in our DFT code, 10 runs (219 atoms): 243 to 984 s each on 16 vCPUs (AMD EPYC, Intel Xeon).", "melt, quench and vibrations of the glass with PET-MAD, on its energy's gradient, 6 runs (102 atoms): 3,851 to 4,042 s each on 4 vCPUs (AMD EPYC).", "r²SCAN relaxation of the glass in our DFT code, 6 runs (102 atoms): 176 to 1,251 s each on 16 vCPUs (AMD EPYC, Intel Xeon).", "levels of the glass in our DFT code, once with HSE06 and twice with dielectric-dependent PBE0, 6 runs (102 atoms): 224 to 452 s each on 16 vCPUs (AMD EPYC, Intel Xeon)."]}